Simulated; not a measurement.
{"formula": "AgCu2PSe4", "space_group": "I-42m", "property": "piezoelectric response", "method": {"name": "r²SCAN, from the Berry phases and stresses of strained cells, the Born charges and the vibrations at Γ, at 0 K", "program": "dft", "known_error": "In our tests of r²SCAN on three crystals like wurtzite, d₃₃ was 2 to 20% from the measured one, and a soft crystal's coefficients, or those whose electrons' and atoms' parts largely cancel, can be much further off."}, "notes": ["The coefficients are the independent ones of one domain, in Voigt's notation, with x along a and y in the plane of a and b. e is for a held strain, and d for a free crystal.", "The remaining notes are on the crystal's structure and ground state.", "r²SCAN puts Cu's and Ag's filled d levels too high, so such a compound's gap is typically 0.6 to 1.1 eV too narrow, and can close."], "caution": "Some of these results are doubtful; see the notes after them.", "structure": {"cell": {"a": 5.789, "c": 10.385}, "sites": [["Ag", "2a", 0, 0, 0], ["Cu", "4d", 0, 0.5, 0.25], ["P", "2b", 0, 0, 0.5], ["Se", "8i", 0.2215, 0.2215, 0.3693]], "relaxed_in": "r²SCAN", "starting_structure": "a calculated one from the Alexandria database"}, "values": {"largest_longitudinal_e_C_per_m2": null, "largest_longitudinal_d_pC_per_N": null, "largest_shear_d_pC_per_N": null, "size_of_hydrostatic_d_pC_per_N": null, "largest_longitudinal_g_mV_m_per_N": null, "largest_thickness_coupling_k2_percent": null, "largest_shear_thickness_coupling_k2_percent": null, "largest_clamped_film_e31f_C_per_m2": null, "largest_harvesting_figure_GPa": null, "e_C_per_m2": null, "d_pC_per_N": null}, "ground_state": {"method": "r²SCAN", "program": "dft", "energy_above_hull_meV_per_atom": 0, "magnetic_order": "none"}, "notes_on_the_results": {"notes": ["The numbers that follow are only as calculated, and are too unsure to count as results. The response to a field didn't converge with the k-points. The DFT code puts the error of ε∞ at 1.8.", "Piezoelectric stress coefficients, with x along a and y in the plane of a and b: e₁₄ = −0.24 and e₃₆ = 0.00 C/m². Strain coefficients, for a free crystal, as calculated but too unsure to count: d₁₄ = −10.1 and d₃₆ = −0.1 pC/N.", "Elastic constants, with the atoms free and no field: C₁₁ = 88.4, C₁₂ = 59.2, C₁₃ = 56.6, C₃₃ = 75.5, C₄₄ = 23.5 and C₆₆ = 33.8 GPa.", "The longitudinal e is largest in size along (x, y, z) = (0.58, 0.58, 0.58), at −0.18 C/m². Of that, +0.58 comes from the electrons with the atoms held, and −0.76 from the atoms' shifts.", "A plate's most nearly longitudinal thickness vibration has a coupling k² of up to 0.3%, with the plate's normal along (x, y, z) = (0.56, 0.56, 0.60). Along it, the static permittivity with the cell held is 13.4, and the stiffness against stretching is 102 GPa. A shear thickness vibration's k² is too unsure to count as a result, since a small error in the forces would change it by more than a quarter.", "In a film that its substrate holds in the plane, the transverse coefficient e₃₁,f, which is the charge on its faces for a stretch in the plane, is up to 0.26 C/m² in size, with the film's normal along (x, y, z) = (0.53, 0.53, 0.66). The harvesting figure e₃₁,f²/ε is up to 0.6 GPa, with the normal along (x, y, z) = (0.53, 0.53, 0.66), where the film's relative permittivity is 13.5.", "The strain coefficients d are too unsure to count one by one, since together they would change by more than a quarter with C₁₁, C₂₂, … C₆₆ each 1 GPa stiffer and the vibrations stiffer by their likely error. Most of that change comes from the vibrations, the lowest of which is at 21 cm⁻¹. So stiffened, the largest longitudinal d would be 2.8 pC/N, a plate's largest voltage coefficient g would be 23.7 mV m/N and the largest shear coefficient would be 7.4 pC/N. The crystal isn't polar, so an equal pressure on all sides gives no polarisation.", "Those oversensitive figures came out as follows: the shear k² 2.0%, the largest longitudinal d 3.9 pC/N, a plate's largest g 32.4 mV m/N and the largest shear coefficient 10.1 pC/N.", "The electrons' and the atoms' parts largely cancel, so e and the figures that follow from it are rough."]}, "run_times": {"this_property": ["r²SCAN DFPT Γ-point phonons, permittivity and Born charges with their ground state (8 atoms, 245 k-points, 576-point k-mesh for the field's response in a reduced basis): 8.0 min on 16 vCPUs (AMD EPYC).", "r²SCAN DFPT permittivity and Born charges with their ground state (8 atoms, 800 k-points, 1,920-point k-mesh for the field's response in a reduced basis): 14 min on 32 vCPUs (Intel Xeon).", "r²SCAN single point with Berry-phase polarisation, 3 runs (8 atoms, 8×8×8 k-mesh): 51 to 70 s each on 4 vCPUs (AMD EPYC), summing to 3.1 min.", "r²SCAN single point with Berry-phase polarisation, 2 runs (8 atoms, 8×8×8 k-mesh): 49 to 60 s each on 16 vCPUs (Intel Xeon).", "Together these used 10 vCPU-hours."]}}